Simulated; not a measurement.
{"formula": "Ba3AlSb3", "space_group": "Cmce", "property": "Mössbauer parameters", "of": {"nucleus": "121Sb"}, "method": {"name": "r²SCAN+rVV10", "program": "dft", "known_error": "In our tests its isomer shifts missed 16 measured ones by 0.5 mm/s on average, and its quadrupole couplings missed 83 measured ones of various elements, three of them Sb's, by 10% in the median."}, "notes": ["The parameters are for atoms at rest. Velocities are for the γ ray of 37.13 keV. The coupling is eQVzz, for the ground level's tabulated quadrupole moment Q of −543 mb (Stone, IAEA, INDC(NDS)-0833, 2021). A site's number counts its element's sites in the structure's order.", "The isomer shift is against InSb, from the density at the nucleus by a straight line that is fitted to the measured shifts of 16 sites. In our tests that line put InSb itself at +0.47 mm/s, and not at zero. How well it ranks similar crystals hasn't been tested.", "Spin–orbit coupling is left out, which can move the gradients at and beside Sb. In our tests it moved some heavy elements' by next to nothing, and Bi's in Bi₂Se₃ by over half.", "The remaining notes are on the crystal's structure and ground state.", "Without spin–orbit coupling, a narrow gap in r²SCAN+rVV10 of a compound of Sb, Te, Hg or Tl can be too wide as well as too narrow.", "With spin–orbit coupling a gap in r²SCAN+rVV10 is usually too narrow, so it needn't be nearer the real one than the gap without."], "caution": "The crystal's structure or ground state is in some doubt; see the notes after the results.", "values": {"sites": {"Sb1": {"isomer_shift_mm_per_s": 1.02, "quadrupole_coupling_mm_per_s": 6.85, "Vzz_1e21_V_per_m2": -15.6, "asymmetry": 0.62, "Vzz_axis": "at 90° to its shortest bond (to Al)"}, "Sb2": {"isomer_shift_mm_per_s": 1.04, "quadrupole_coupling_mm_per_s": -8.15, "Vzz_1e21_V_per_m2": 18.6, "asymmetry": 0.28, "Vzz_axis": "towards a neighbouring Al"}}, "mean_isomer_shift_mm_per_s": 1.04}, "structure": {"cell": {"a": 21.16, "b": 7.212, "c": 14.128}, "sites": [["Ba", "8f", 0, 0.1845, 0.1483], ["Ba", "16g", 0.1744, 0.1941, 0.8707], ["Al", "8d", 0.415, 0, 0], ["Sb", "8f", 0, 0.2049, 0.3989], ["Sb", "16g", 0.1589, 0.1996, 0.6197]], "relaxed_in": "r²SCAN+rVV10", "starting_structure": "a calculated one from the Materials Project"}, "ground_state": {"method": "r²SCAN+rVV10", "program": "dft", "energy_above_hull_meV_per_atom": 0, "magnetic_order": "none"}, "notes_on_the_results": {"notes": ["By Löwdin's projections, Sb1's valence shell holds 1.50 s and 3.85 p electrons, of which the p orbital along the axis of Vzz holds 1.43 electrons, and the two across it 1.21 each on average; Sb2's valence shell holds 1.52 s and 3.94 p electrons, of which the p orbital along the axis of Vzz holds 1.14 electrons, and the two across it 1.40 each on average. These counts move charge from anions to cations, so they compare only between sites with like neighbours, and to about 0.03 electron. In our tests such counts followed large changes of a gradient, but not always those of about 10%. In a few test crystals an s electron was worth about −19 mm/s of shift, and a p electron +1.", "The remaining notes are on the crystal's structure and ground state.", "Learned potentials relaxed some other structures of this formula and put them higher, and DFT didn't calculate them, so one may still be lower.", "The ground state's band edges weren't searched for again with spin–orbit coupling, so its gap with that may be too wide."]}, "run_times": {"this_property": ["r²SCAN+rVV10 single point with electric field gradients (28 atoms, 45 k-points): 19 s on 16 vCPUs (AMD EPYC).", "r²SCAN+rVV10 single point (28 atoms, 45 k-points): 32 s on 16 vCPUs (AMD EPYC).", "Together these used 14 vCPU-minutes."]}}